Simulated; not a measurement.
{"formula": "GeTaF7", "space_group": "P2_1/m", "property": "band gap under pressure", "method": {"name": "r²SCAN+rVV10, from cells of slightly less and more volume with the shape and atoms relaxed, at 0 K", "program": "dft", "known_error": "In our tests of r²SCAN on nine mostly stiff crystals without moments, the gap's dE/d ln V was on average 1.0 eV from the measured one and its dE/dP 7 meV per GPa, though a soft crystal's error per GPa can be many times that."}, "notes": ["Its molecules, chains or layers are only weakly bound to one another, so the modulus, and any slope per GPa, is rough.", "The slopes leave out spin–orbit coupling, which can change them.", "The remaining notes are on the crystal's structure and ground state.", "The gap of a halide in r²SCAN+rVV10 is typically 25 to 35% too narrow, by our tests."], "caution": "Some of these results are doubtful; see the notes after them.", "structure": {"cell": {"a": 4.964, "b": 7.149, "c": 6.554, "beta": 92.58}, "sites": [["Ge", "2e", 0.1206, 0.25, 0.1687], ["Ta", "2e", 0.5538, 0.25, 0.6975], ["F", "2e", 0.3775, 0.25, 0.3977], ["F", "2e", 0.4289, 0.25, 1.0021], ["F", "2e", 0.8414, 0.25, 0.5228], ["F", "4f", 0.2088, 0.5635, 0.1592], ["F", "4f", 0.3137, 0.0485, 0.6944]], "relaxed_in": "r²SCAN+rVV10", "starting_structure": "a guess, made by putting other elements into another crystal's structure, and relaxing or resizing it with learned potentials"}, "values": {"gap_slope_with_pressure_meV_per_GPa": -40.4, "gap_slope_with_log_volume_eV": 1.23, "least_direct_gap_slope_with_log_volume_eV": 1.07, "hydrostatic_bulk_modulus_GPa": 30.3}, "ground_state": {"method": "r²SCAN+rVV10", "program": "dft", "energy_above_hull_meV_per_atom": 5, "band_gap_eV": 4.87, "band_gap_with_spin_orbit_eV": 4.79, "magnetic_order": "none"}, "notes_on_the_results": {"notes": ["With 2% less and more volume (steps of 0.02 in ln V), and the shape and atoms relaxed, the pressure changes by +0.67 and −0.55 GPa, which is a bulk modulus of 30.3 GPa. Each 1% of volume changes a by 0.60%, b by 0.22% and c by 0.17%, and the angles too.", "The r²SCAN+rVV10 gap changes by −25 meV when squeezed and by +24 meV when stretched, so dE/d ln V is 1.23 eV and dE/dP is −40.4 meV per GPa.", "The least direct gap changes by −21 meV when squeezed and by +21 meV when stretched, so its dE/d ln V is 1.07 eV and its dE/dP is −35.3 meV per GPa.", "A small strain leads to a lower energy, so the structure may be unstable, and these results are for it with its symmetry kept."]}, "run_times": {"this_property": ["r²SCAN+rVV10 relaxation in a fixed cell, 7 runs (18 atoms, 180 k-points): from 9 s (2 steps) to 36 s (8 steps) on 16 vCPUs (AMD EPYC), summing to 2.5 min.", "r²SCAN+rVV10 single point with band energies, 3 runs (18 atoms, bands at 54 k-points): from 7 s (48 k-points) to 8 s (40 k-points) on 16 vCPUs (AMD EPYC), summing to 23 s.", "Together these used 47 vCPU-minutes."]}}